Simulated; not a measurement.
{"formula": "MnFeGe", "space_group": "P-3m1", "property": "pair of antisites", "of": {"defect": "Fe and Mn on each other's sites", "charge": 0}, "method": {"name": "r²SCAN supercell, relaxed in a fixed cell", "program": "dft", "known_error": "It wasn't checked against measurement; in seven tests a larger cell changed it by up to 0.34 eV, and may change it by more where the two atoms aren't neighbours or leave their sites."}, "notes": ["Those differ slightly, which adds to the error of any difference between the runs, and can by itself fail a check.", "Two nearby atoms of unlike elements, from among Fe, Ge and Mn, were exchanged in a ferrimagnetic supercell of 72 atoms that repeats every 9.8 Å, and all atoms were relaxed in the fixed cell.", "An element's sites are numbered in the order in which the structure lists them.", "The remaining notes are on the crystal's structure and ground state.", "r²SCAN puts the magnetic metals Cr, Fe and Co too low in energy beside many of their compounds, so one that has been made can seem unstable, most of all where that element is among its competing phases.", "r²SCAN can give a metal moments that are too large, or that the real one lacks, and can choose the wrong order.", "r²SCAN's large moments on Mn made several metals' volumes over 5% too large in our tests."], "caution": "The crystal's structure or ground state is in some doubt; see the notes after the results.", "values": {"energy_to_exchange_two_nearby_atoms_eV": 0.33}, "structure": {"cell": {"a": 4.132, "c": 5.325}, "sites": [["Mn", "1a", 0, 0, 0], ["Mn", "1b", 0, 0, 0.5], ["Fe", "2d", "1/3", "2/3", 0.2014], ["Ge", "2d", "1/3", "2/3", 0.7387]], "relaxed_in": "r²SCAN", "starting_structure": "a calculated one from the Open Quantum Materials Database"}, "ground_state": {"method": "r²SCAN", "program": "dft", "energy_above_hull_meV_per_atom": 97, "magnetic_order": "ferrimagnetic"}, "notes_on_the_results": {"notes": ["The cheapest pair is Fe–Mn1 (2.62 Å), whose exchange takes 0.33 eV.", "The mean distance to the atoms that were nearest to each site goes from 2.50 to 2.58 Å with Mn on Fe's site (1 Fe, 2 Mn and 4 Ge, which end at 2.44 to 2.72 Å) and from 2.69 to 2.69 Å with Fe on Mn1's site (3 Mn, 5 Fe and 6 Ge, which end at 2.55 to 2.85 Å).", "The exchanged atoms' moments: Mn +2.9 μB, against +3.2 on its own site; Fe +2.8 μB, against +2.0 on its own site. Each is counted in a sphere whose size follows the atom's shortest bond, so part of a change can come from that. It changes the crystal's net moment by +1.60 μB.", "A learned potential (PET-OMat) finds the crystal itself ready to distort, which may be its own error, so DFT started from the undistorted crystal. Other minima weren't looked for, and one may be lower. Also relaxed: Fe–Mn2 (2.87 Å), 0.04 eV higher; Fe–Ge (2.46 Å), 0.58 eV higher; Fe–Ge (2.41 Å), 0.99 eV higher; Ge–Mn1 (2.76 Å), 1.39 eV higher; Ge–Mn2 (2.70 Å), 1.41 eV higher. Part of that comparison is only on the relaxation's coarser k-points.", "The remaining notes are on the crystal's structure and ground state.", "The crystal's relaxation began in space group P6_3/mmc with 6 atoms in the primitive cell, and didn't keep that symmetry.", "The crystal lies 97 meV per atom above another structure of this formula, one built by analogy with a form of MnNiGe, in space group Pnma.", "Against the structure on which the magnetic orders were first compared, the lowest one's relaxation strains the crystal by up to 1.3% and shifts atoms by up to 0.26 Å."]}, "run_times": {"this_property": ["The learned potential PET-OMat, relaxations of a supercell with an antisite pair (72 atoms, 6 defect positions): 59 s on 16 vCPUs (AMD EPYC).", "r²SCAN relaxation in a fixed cell, 8 runs (72 atoms, 3×3×3 k-mesh, spin-polarised): from 3.9 min (7 steps) to 12 min (10 steps) on 16 vCPUs (AMD EPYC), summing to 65 min.", "r²SCAN single point, 5 runs (72 atoms, 3×3×3 k-mesh, spin-polarised): 22 to 28 min each on 16 vCPUs (AMD EPYC), summing to 2.1 h.", "r²SCAN single point, 2 runs (72 atoms, 160 k-points, spin-polarised): 82 min to 2.0 h each on 32 vCPUs (Intel Xeon).", "r²SCAN single point, 4 runs (spin-polarised): from 42 s (6 atoms, 1,920 k-points) to 14 min (72 atoms, 3×3×3 k-mesh) on 16 vCPUs (AMD EPYC), summing to 20 min.", "r²SCAN single point (6 atoms, 324 k-points, spin-polarised): 13 s on 4 vCPUs (AMD EPYC).", "Together these used 164 vCPU-hours.", "Its runs, timed or not, include those on the perfect crystal."]}}